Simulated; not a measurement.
{"formula": "YAg3Zn2", "space_group": "P6_3/mmc", "property": "Bader charges", "method": {"name": "r²SCAN, with Bader's analysis of the density", "program": "our DFT code", "known_error": "In our tests on over 100 crystals, our DFT code's and VASP's mean charges of an element differed by 0.01 e in the median, and by about 0.3 e at most, in perchlorates, where our DFT code's match a calculation with all the electrons."}, "notes": ["Sites are numbered by element in the order of the structure's list, and are given only where an element's atoms differ by 0.05 e or more.", "A Bader charge is not an oxidation state: in a salt it's usually smaller, and in an alloy it also counts how the atoms share the space.", "Our own script averages the atoms' charges, and gives any maximum of the density on a bond between two like atoms of a non-metal or metalloid to those atoms.", "Electrons between the atoms, as in an electride, count as an atom's unless the density has a maximum there."], "structure": {"cell": {"a": 4.527, "c": 12.594}, "sites": [["Y", "2b", 0, 0, 0.25], ["Ag", "2a", 0, 0, 0], ["Ag", "4f", "1/3", "2/3", 0.1009], ["Zn", "4f", "1/3", "2/3", 0.6181]], "relaxed_in": "r²SCAN", "starting_structure": "a calculated one from the Alexandria database"}, "values": {"mean_charges_e": {"Y": 1.71, "Ag": -0.47, "Zn": -0.15}, "charges_of_unlike_sites_e": {"Ag1": -0.28, "Ag2": -0.57}, "mean_basin_volumes_Å3": {"Y": 16.2, "Ag": 20.5, "Zn": 17.1}}, "ground_state": {"method": "r²SCAN", "program": "our DFT code", "energy_above_hull_meV_per_atom": 61, "magnetic_order": "none"}, "run_times": {"this_property": ["Our DFT code, r²SCAN single point with Bader charges (12 atoms, 484 k-points): 42 s on 4 vCPUs (Intel Xeon)."]}}